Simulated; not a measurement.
{"series": "Dopants on 0.926% of the Si sites of 3C-SiC (4.5×10²⁰ cm⁻³)", "what_changes": "the dopant", "about": "These values are gathered from the members' own records, and the series may have further members that aren't given here. A pair of members is compared in the methods that have both. The methods disagree on it if two put it in opposite orders, each by more than any stated margin, and it's otherwise too close to tell if one is within that margin. Signs are counted likewise. A percentage is null where the mean size is within the margin. Agreement between methods doesn't show that they're right.", "quantities": [{"quantity": "free electrons for each dopant, with holes negative", "methods_and_checks": ["Plane-wave PAW calculations in VASP 6.6.1 (our patched build) of ordered supercells with the undoped lattice, on r²SCAN's structures (with rVV10 in a layered host), with no spin–orbit coupling. Our own script unfolds their bands onto the host's."], "members": [{"member": "B", "r²SCAN": -1.0, "TASK": -1.0, "LAK": -1.0}, {"member": "N", "note": "It lowers its site's symmetry to the point group 3m. In r²SCAN, TASK and LAK it has a moment. In r²SCAN, TASK and LAK other states lie between the host's edges, so the cell's own gap is narrower.", "r²SCAN": 0.0, "TASK": 0.0, "LAK": 0.0}, {"member": "Al", "r²SCAN": -1.0, "TASK": -1.0, "LAK": -1.0}, {"member": "P", "r²SCAN": 1.0, "TASK": 1.0, "LAK": 1.0}, {"member": "Ga", "note": "In LAK it mixes so much with the band that its mass is rough.", "r²SCAN": -1.0, "TASK": -1.0, "LAK": -1.0}, {"member": "Ge", "r²SCAN": 0.0, "TASK": 0.0, "LAK": 0.0}, {"member": "As", "r²SCAN": 1.0, "TASK": 1.0, "LAK": 1.0}, {"member": "In", "note": "In LAK it has a moment. In r²SCAN, TASK and LAK its carriers are neither clearly free nor clearly bound. In r²SCAN, TASK and LAK a band edge isn't well defined."}, {"member": "Sn", "r²SCAN": 0.0, "TASK": 0.0, "LAK": 0.0}, {"member": "Sb", "r²SCAN": 1.0, "TASK": 1.0, "LAK": 1.0}, {"member": "Te", "r²SCAN": 2.0, "TASK": 2.0, "LAK": 2.0}, {"member": "Bi", "r²SCAN": 1.0, "TASK": 1.0, "LAK": 1.0}], "agreement": {"margin": 0.15, "all methods": {"on_each_member's_sign": {"agree": 8, "disagree": 0, "too_close_to_tell": 3}, "on_each_pair's_order": {"agree": 43, "disagree": 0, "too_close_to_tell": 12}}, "TASK against r²SCAN": {"on_each_member's_sign": {"agree": 8, "disagree": 0, "too_close_to_tell": 3}, "on_each_pair's_order": {"agree": 43, "disagree": 0, "too_close_to_tell": 12}, "mean_difference": 0.0, "mean_absolute_difference_as_percent_of_the_mean_size": 0.0, "mean_absolute_difference_in_changes_between_members_as_percent_of_their_mean_size": 0.0}, "LAK against r²SCAN": {"on_each_member's_sign": {"agree": 8, "disagree": 0, "too_close_to_tell": 3}, "on_each_pair's_order": {"agree": 43, "disagree": 0, "too_close_to_tell": 12}, "mean_difference": 0.0, "mean_absolute_difference_as_percent_of_the_mean_size": 0.0, "mean_absolute_difference_in_changes_between_members_as_percent_of_their_mean_size": 0.0}}}, {"quantity": "the change in the gap between the host's band edges, at the undoped lattice, in eV", "methods_and_checks": ["Plane-wave PAW calculations in VASP 6.6.1 (our patched build) of ordered supercells with the undoped lattice, on r²SCAN's structures (with rVV10 in a layered host), with no spin–orbit coupling. Our own script unfolds their bands onto the host's. None of these functionals has the carriers' dynamical screening, which narrows a real doped crystal's gap, and only the hybrid has part of their exchange. The gap's narrowing by carriers missed our check: for Si in β-Ga₂O₃ and Zn in GaAs, HSE06 gave only about 12% of that inferred from measurements, and the meta-GGAs about 5%. For 11 isovalent dopants in tetrahedral hosts and In₂O₃, HSE06's change of gap, with the lattice free, always had the measured sign, and a median error of 0.02 eV, or 18% (15 to 34% in the meta-GGAs). It missed our check on the differences between one host's dopants. The array's shape matters. For 147 dopants in two shapes of cell, scaled to one concentration, r²SCAN's change of gap differed by a median of 0.012 eV (28% of it), and for one in ten by over 0.04 eV, or more than its own size. The edges are the host's own, at Γ and at X, and each is the mean of any states that the dopant splits, at one k-point of the cell. Its own states, a split-off one or another valley may lie further into the gap."], "members": [{"member": "B", "r²SCAN": -0.031, "TASK": -0.035, "LAK": -0.034}, {"member": "N", "note": "It lowers its site's symmetry to the point group 3m. In r²SCAN, TASK and LAK it has a moment. In r²SCAN, TASK and LAK other states lie between the host's edges, so the cell's own gap is narrower.", "r²SCAN": 0.037, "TASK": 0.029, "LAK": 0.028}, {"member": "Al", "r²SCAN": -0.022, "TASK": -0.021, "LAK": -0.026}, {"member": "P", "r²SCAN": -0.011, "TASK": -0.021, "LAK": -0.023}, {"member": "Ga", "note": "In LAK it mixes so much with the band that its mass is rough.", "r²SCAN": -0.038, "TASK": -0.038, "LAK": -0.047}, {"member": "Ge", "r²SCAN": 0.003, "TASK": 0.003, "LAK": 0.002}, {"member": "As", "r²SCAN": -0.009, "TASK": -0.017, "LAK": -0.02}, {"member": "In", "note": "In LAK it has a moment. In r²SCAN, TASK and LAK its carriers are neither clearly free nor clearly bound. In r²SCAN, TASK and LAK a band edge isn't well defined."}, {"member": "Sn", "r²SCAN": 0.001, "TASK": 0.0, "LAK": -0.006}, {"member": "Sb", "r²SCAN": -0.012, "TASK": -0.022, "LAK": -0.027}, {"member": "Te", "r²SCAN": -0.064, "TASK": -0.084, "LAK": -0.094}, {"member": "Bi", "r²SCAN": 0.004, "TASK": -0.004, "LAK": -0.011}], "agreement": {"margin": 0.01, "all methods": {"on_each_member's_sign": {"agree": 7, "disagree": 0, "too_close_to_tell": 4}, "on_each_pair's_order": {"agree": 41, "disagree": 0, "too_close_to_tell": 14}}, "TASK against r²SCAN": {"on_each_member's_sign": {"agree": 7, "disagree": 0, "too_close_to_tell": 4}, "on_each_pair's_order": {"agree": 43, "disagree": 0, "too_close_to_tell": 12}, "mean_difference": -0.00618, "mean_absolute_difference_as_percent_of_the_mean_size": 30.2, "mean_absolute_difference_in_changes_between_members_as_percent_of_their_mean_size": 23.4}, "LAK against r²SCAN": {"on_each_member's_sign": {"agree": 7, "disagree": 0, "too_close_to_tell": 4}, "on_each_pair's_order": {"agree": 41, "disagree": 0, "too_close_to_tell": 14}, "mean_difference": -0.0105, "mean_absolute_difference_as_percent_of_the_mean_size": 50.0, "mean_absolute_difference_in_changes_between_members_as_percent_of_their_mean_size": 28.9}}}, {"quantity": "the change in the gap once the lattice is free, in eV", "methods_and_checks": ["Plane-wave PAW calculations in VASP 6.6.1 (our patched build) of ordered supercells with the undoped lattice, on r²SCAN's structures (with rVV10 in a layered host), with no spin–orbit coupling. Our own script unfolds their bands onto the host's. None of these functionals has the carriers' dynamical screening, which narrows a real doped crystal's gap, and only the hybrid has part of their exchange. The gap's narrowing by carriers missed our check: for Si in β-Ga₂O₃ and Zn in GaAs, HSE06 gave only about 12% of that inferred from measurements, and the meta-GGAs about 5%. For 11 isovalent dopants in tetrahedral hosts and In₂O₃, HSE06's change of gap, with the lattice free, always had the measured sign, and a median error of 0.02 eV, or 18% (15 to 34% in the meta-GGAs). It missed our check on the differences between one host's dopants. The array's shape matters. For 147 dopants in two shapes of cell, scaled to one concentration, r²SCAN's change of gap differed by a median of 0.012 eV (28% of it), and for one in ten by over 0.04 eV, or more than its own size. The edges are the host's own, at Γ and at X, and each is the mean of any states that the dopant splits, at one k-point of the cell. Its own states, a split-off one or another valley may lie further into the gap. To that is added the undoped host's change of gap, in r²SCAN, under the strain that would free the doped cell."], "members": [{"member": "B", "r²SCAN": -0.033, "TASK": -0.036, "LAK": -0.036}, {"member": "N", "note": "It lowers its site's symmetry to the point group 3m. In r²SCAN, TASK and LAK it has a moment. In r²SCAN, TASK and LAK other states lie between the host's edges, so the cell's own gap is narrower.", "r²SCAN": 0.035, "TASK": 0.027, "LAK": 0.026}, {"member": "Al", "r²SCAN": -0.021, "TASK": -0.02, "LAK": -0.025}, {"member": "P", "r²SCAN": -0.012, "TASK": -0.022, "LAK": -0.024}, {"member": "Ga", "note": "In LAK it mixes so much with the band that its mass is rough.", "r²SCAN": -0.037, "TASK": -0.037, "LAK": -0.046}, {"member": "Ge", "r²SCAN": 0.004, "TASK": 0.004, "LAK": 0.003}, {"member": "As", "r²SCAN": -0.008, "TASK": -0.017, "LAK": -0.019}, {"member": "In", "note": "In LAK it has a moment. In r²SCAN, TASK and LAK its carriers are neither clearly free nor clearly bound. In r²SCAN, TASK and LAK a band edge isn't well defined."}, {"member": "Sn", "r²SCAN": 0.004, "TASK": 0.003, "LAK": -0.003}, {"member": "Sb", "r²SCAN": -0.01, "TASK": -0.019, "LAK": -0.024}, {"member": "Te", "r²SCAN": -0.062, "TASK": -0.082, "LAK": -0.091}, {"member": "Bi", "r²SCAN": 0.007, "TASK": 0.0, "LAK": -0.008}], "agreement": {"margin": 0.01, "all methods": {"on_each_member's_sign": {"agree": 6, "disagree": 0, "too_close_to_tell": 5}, "on_each_pair's_order": {"agree": 45, "disagree": 0, "too_close_to_tell": 10}}, "TASK against r²SCAN": {"on_each_member's_sign": {"agree": 6, "disagree": 0, "too_close_to_tell": 5}, "on_each_pair's_order": {"agree": 45, "disagree": 0, "too_close_to_tell": 10}, "mean_difference": -0.006, "mean_absolute_difference_as_percent_of_the_mean_size": 29.2, "mean_absolute_difference_in_changes_between_members_as_percent_of_their_mean_size": 23.4}, "LAK against r²SCAN": {"on_each_member's_sign": {"agree": 6, "disagree": 0, "too_close_to_tell": 5}, "on_each_pair's_order": {"agree": 45, "disagree": 0, "too_close_to_tell": 10}, "mean_difference": -0.0104, "mean_absolute_difference_as_percent_of_the_mean_size": 48.9, "mean_absolute_difference_in_changes_between_members_as_percent_of_their_mean_size": 27.8}}}, {"quantity": "the Fermi level's depth into the valence band, in eV", "methods_and_checks": ["Plane-wave PAW calculations in VASP 6.6.1 (our patched build) of ordered supercells with the undoped lattice, on r²SCAN's structures (with rVV10 in a layered host), with no spin–orbit coupling. Our own script unfolds their bands onto the host's. The rise of the absorption edge, or of the Fermi level over the valence edge, missed our check: for 10 donors in oxides and GaN, HSE06's was always above the measured one, by a median of 0.24 eV, or 82%, and the meta-GGAs' by 0.23 to 0.29 eV. It had the right order in 39 of the 41 pairs of one lab's samples that differ by over 0.05 eV. Between two shapes of cell, for 120 donors and acceptors in r²SCAN, the dopant's effect on the Fermi level differed by a median of 0.006 eV (2% of its depth), and for one in ten by over 0.04 eV (9%). Its effect on the mass differed by under 4% of the mass for nine in ten."], "members": [{"member": "B", "r²SCAN": 0.06, "TASK": 0.061, "LAK": 0.061}, {"member": "Al", "r²SCAN": 0.057, "TASK": 0.059, "LAK": 0.058}, {"member": "Ga", "note": "In LAK it mixes so much with the band that its mass is rough.", "r²SCAN": 0.053, "TASK": 0.055, "LAK": 0.053}], "agreement": {"margin": 0.03, "all methods": {"on_each_member's_sign": {"agree": 3, "disagree": 0}, "on_each_pair's_order": {"agree": 0, "disagree": 0, "too_close_to_tell": 3}}, "TASK against r²SCAN": {"on_each_member's_sign": {"agree": 3, "disagree": 0}, "on_each_pair's_order": {"agree": 0, "disagree": 0, "too_close_to_tell": 3}, "mean_difference": 0.00167, "mean_absolute_difference_as_percent_of_the_mean_size": 2.9, "mean_absolute_difference_in_changes_between_members_as_percent_of_their_mean_size": null}, "LAK against r²SCAN": {"on_each_member's_sign": {"agree": 3, "disagree": 0}, "on_each_pair's_order": {"agree": 0, "disagree": 0, "too_close_to_tell": 3}, "mean_difference": 0.000667, "mean_absolute_difference_as_percent_of_the_mean_size": 1.2, "mean_absolute_difference_in_changes_between_members_as_percent_of_their_mean_size": null}}}, {"quantity": "the holes' optical mass, in free electron masses", "methods_and_checks": ["Plane-wave PAW calculations in VASP 6.6.1 (our patched build) of ordered supercells with the undoped lattice, on r²SCAN's structures (with rVV10 in a layered host), with no spin–orbit coupling. Our own script unfolds their bands onto the host's. The masses missed our check against measured plasma energies: for 10 pairs of host and dopant, HSE06's median error was 32%, and the meta-GGAs' 19 to 34%. In HSE06, Mo in In₂O₃ got no mass, and counts as a miss. P in Ge was within 1%, Sn in In₂O₃ about 10% too light, C in GaAs 45% too heavy, and Nb in SrTiO₃ 65% too light. Two labs' masses for Al in ZnO themselves differ by a factor of 1.8. Between two shapes of cell, for 120 donors and acceptors in r²SCAN, the dopant's effect on the Fermi level differed by a median of 0.006 eV (2% of its depth), and for one in ten by over 0.04 eV (9%). Its effect on the mass differed by under 4% of the mass for nine in ten."], "members": [{"member": "B", "r²SCAN": 0.691, "TASK": 0.658, "LAK": 0.698}, {"member": "Al", "r²SCAN": 0.715, "TASK": 0.676, "LAK": 0.723}, {"member": "Ga", "note": "In LAK it mixes so much with the band that its mass is rough.", "r²SCAN": 0.738, "TASK": 0.698, "LAK": 0.757}], "agreement": {"margin": 0.06, "all methods": {"on_each_member's_sign": {"agree": 3, "disagree": 0}, "on_each_pair's_order": {"agree": 0, "disagree": 0, "too_close_to_tell": 3}}, "TASK against r²SCAN": {"on_each_member's_sign": {"agree": 3, "disagree": 0}, "on_each_pair's_order": {"agree": 0, "disagree": 0, "too_close_to_tell": 3}, "mean_difference": -0.0373, "mean_absolute_difference_as_percent_of_the_mean_size": 5.2, "mean_absolute_difference_in_changes_between_members_as_percent_of_their_mean_size": null}, "LAK against r²SCAN": {"on_each_member's_sign": {"agree": 3, "disagree": 0}, "on_each_pair's_order": {"agree": 0, "disagree": 0, "too_close_to_tell": 3}, "mean_difference": 0.0113, "mean_absolute_difference_as_percent_of_the_mean_size": 1.6, "mean_absolute_difference_in_changes_between_members_as_percent_of_their_mean_size": null}}}, {"quantity": "the holes' optical mass over that of the undoped host's rigid bands with as many, less one, in %", "methods_and_checks": ["Plane-wave PAW calculations in VASP 6.6.1 (our patched build) of ordered supercells with the undoped lattice, on r²SCAN's structures (with rVV10 in a layered host), with no spin–orbit coupling. Our own script unfolds their bands onto the host's. Between two shapes of cell, for 120 donors and acceptors in r²SCAN, the dopant's effect on the Fermi level differed by a median of 0.006 eV (2% of its depth), and for one in ten by over 0.04 eV (9%). Its effect on the mass differed by under 4% of the mass for nine in ten."], "members": [{"member": "B", "r²SCAN": 3.0, "TASK": 4.0, "LAK": 4.0}, {"member": "Al", "r²SCAN": 7.0, "TASK": 6.0, "LAK": 8.0}, {"member": "Ga", "note": "In LAK it mixes so much with the band that its mass is rough.", "r²SCAN": 10.0, "TASK": 10.0, "LAK": 13.0}], "agreement": {"margin": 8.0, "all methods": {"on_each_member's_sign": {"agree": 1, "disagree": 0, "too_close_to_tell": 2}, "on_each_pair's_order": {"agree": 0, "disagree": 0, "too_close_to_tell": 3}}, "TASK against r²SCAN": {"on_each_member's_sign": {"agree": 1, "disagree": 0, "too_close_to_tell": 2}, "on_each_pair's_order": {"agree": 0, "disagree": 0, "too_close_to_tell": 3}, "mean_difference": 0.0, "mean_absolute_difference_as_percent_of_the_mean_size": null, "mean_absolute_difference_in_changes_between_members_as_percent_of_their_mean_size": null}, "LAK against r²SCAN": {"on_each_member's_sign": {"agree": 1, "disagree": 0, "too_close_to_tell": 2}, "on_each_pair's_order": {"agree": 0, "disagree": 0, "too_close_to_tell": 3}, "mean_difference": 1.67, "mean_absolute_difference_as_percent_of_the_mean_size": null, "mean_absolute_difference_in_changes_between_members_as_percent_of_their_mean_size": null}}}, {"quantity": "the lattice's mean linear strain over the dopants' density, in Å³", "methods_and_checks": ["r²SCAN in VASP 6.6.1 (our patched build): the stress of an ordered supercell, relaxed at the undoped lattice, over the host's stiffness. Against measured lattices, for 17 dopants in Si, Ge, diamond, GaAs, GaSb and two oxides, the median error in the strain over the dopants' density was 0.25 Å³, or 9%, with every sign right, which passed our check. In those oxides, Nb's in SrTiO₃ was 1% too large, and Sn's in In₂O₃ 37% too small. It has no layered host."], "members": [{"member": "B", "r²SCAN": -2.08}, {"member": "N", "note": "It lowers its site's symmetry to the point group 3m. In r²SCAN, TASK and LAK it has a moment. In r²SCAN, TASK and LAK other states lie between the host's edges, so the cell's own gap is narrower.", "r²SCAN": -1.8}, {"member": "Al", "r²SCAN": 1.18}, {"member": "P", "r²SCAN": -0.95}, {"member": "Ga", "note": "In LAK it mixes so much with the band that its mass is rough.", "r²SCAN": 1.43}, {"member": "Ge", "r²SCAN": 1.02}, {"member": "As", "r²SCAN": 0.6}, {"member": "In", "note": "In LAK it has a moment. In r²SCAN, TASK and LAK its carriers are neither clearly free nor clearly bound. In r²SCAN, TASK and LAK a band edge isn't well defined.", "r²SCAN": 3.47}, {"member": "Sn", "r²SCAN": 3.24}, {"member": "Sb", "r²SCAN": 2.85}, {"member": "Te", "r²SCAN": 2.61}, {"member": "Bi", "r²SCAN": 3.98}]}, {"quantity": "the scattering potential for holes, in eV Å³", "methods_and_checks": ["Plane-wave PAW calculations in VASP 6.6.1 (our patched build) of ordered supercells with the undoped lattice, on r²SCAN's structures (with rVV10 in a layered host), with no spin–orbit coupling. Our own script unfolds their bands onto the host's. The array folds host states near the valence edge onto each other, and the dopant's self-consistent potential mixes them. The scattering potential is the root-mean-square matrix element between those that first become nearly level, about 0.05 eV from the edge and 0.48 Å⁻¹ apart, times the cell's volume. Where a second band is nearly level at the same wavevector, the mean includes the element with it too, which may be zero by symmetry. In the Born approximation the rate of scattering between them goes as its square. It isn't a mobility, and says nothing of scattering between other states. It's left out where the dopant mixes them strongly with further levels. It hasn't been checked against measurements."], "members": [{"member": "B", "r²SCAN": 54.0, "TASK": 58.0, "LAK": 57.0}, {"member": "Al", "r²SCAN": 51.0, "TASK": 51.0, "LAK": 54.0}, {"member": "Ga", "note": "In LAK it mixes so much with the band that its mass is rough.", "r²SCAN": 71.0, "TASK": 72.0, "LAK": 77.0}], "agreement": {"margin": 10.0, "all methods": {"on_each_member's_sign": {"agree": 3, "disagree": 0}, "on_each_pair's_order": {"agree": 2, "disagree": 0, "too_close_to_tell": 1}}, "TASK against r²SCAN": {"on_each_member's_sign": {"agree": 3, "disagree": 0}, "on_each_pair's_order": {"agree": 2, "disagree": 0, "too_close_to_tell": 1}, "mean_difference": 1.67, "mean_absolute_difference_as_percent_of_the_mean_size": 2.8, "mean_absolute_difference_in_changes_between_members_as_percent_of_their_mean_size": 20.0}, "LAK against r²SCAN": {"on_each_member's_sign": {"agree": 3, "disagree": 0}, "on_each_pair's_order": {"agree": 2, "disagree": 0, "too_close_to_tell": 1}, "mean_difference": 4.0, "mean_absolute_difference_as_percent_of_the_mean_size": 6.8, "mean_absolute_difference_in_changes_between_members_as_percent_of_their_mean_size": 15.0}}}, {"quantity": "the gap between the cell's own filled and empty bands, at the undoped lattice, in eV", "methods_and_checks": ["Plane-wave PAW calculations in VASP 6.6.1 (our patched build) of ordered supercells with the undoped lattice, on r²SCAN's structures (with rVV10 in a layered host), with no spin–orbit coupling. Our own script unfolds their bands onto the host's. It's over the k-points that were run, and counts the dopant's own bands. It's negative where they overlap, and isn't given where the carriers are clearly free or a band is partly filled."], "members": [{"member": "N", "note": "It lowers its site's symmetry to the point group 3m. In r²SCAN, TASK and LAK it has a moment. In r²SCAN, TASK and LAK other states lie between the host's edges, so the cell's own gap is narrower.", "r²SCAN": 0.714, "TASK": 0.849, "LAK": 0.982}, {"member": "Ga", "note": "In LAK it mixes so much with the band that its mass is rough."}, {"member": "Ge", "r²SCAN": 1.724, "TASK": 1.993, "LAK": 2.136}, {"member": "In", "note": "In LAK it has a moment. In r²SCAN, TASK and LAK its carriers are neither clearly free nor clearly bound. In r²SCAN, TASK and LAK a band edge isn't well defined."}, {"member": "Sn", "r²SCAN": 1.721, "TASK": 1.99, "LAK": 2.128}], "agreement": {"margin": 0.01, "all methods": {"on_each_member's_sign": {"agree": 3, "disagree": 0}, "on_each_pair's_order": {"agree": 2, "disagree": 0, "too_close_to_tell": 1}}, "TASK against r²SCAN": {"on_each_member's_sign": {"agree": 3, "disagree": 0}, "on_each_pair's_order": {"agree": 2, "disagree": 0, "too_close_to_tell": 1}, "mean_difference": 0.224, "mean_absolute_difference_as_percent_of_the_mean_size": 16.2, "mean_absolute_difference_in_changes_between_members_as_percent_of_their_mean_size": 13.3}, "LAK against r²SCAN": {"on_each_member's_sign": {"agree": 3, "disagree": 0}, "on_each_pair's_order": {"agree": 2, "disagree": 0, "too_close_to_tell": 1}, "mean_difference": 0.362, "mean_absolute_difference_as_percent_of_the_mean_size": 26.1, "mean_absolute_difference_in_changes_between_members_as_percent_of_their_mean_size": 14.3}}}, {"quantity": "the Fermi level's depth into the conduction band, in eV", "methods_and_checks": ["Plane-wave PAW calculations in VASP 6.6.1 (our patched build) of ordered supercells with the undoped lattice, on r²SCAN's structures (with rVV10 in a layered host), with no spin–orbit coupling. Our own script unfolds their bands onto the host's. The rise of the absorption edge, or of the Fermi level over the valence edge, missed our check: for 10 donors in oxides and GaN, HSE06's was always above the measured one, by a median of 0.24 eV, or 82%, and the meta-GGAs' by 0.23 to 0.29 eV. It had the right order in 39 of the 41 pairs of one lab's samples that differ by over 0.05 eV. Between two shapes of cell, for 120 donors and acceptors in r²SCAN, the dopant's effect on the Fermi level differed by a median of 0.006 eV (2% of its depth), and for one in ten by over 0.04 eV (9%). Its effect on the mass differed by under 4% of the mass for nine in ten."], "members": [{"member": "P", "r²SCAN": 0.299, "TASK": 0.319, "LAK": 0.29}, {"member": "As", "r²SCAN": 0.301, "TASK": 0.321, "LAK": 0.292}, {"member": "Sb", "r²SCAN": 0.302, "TASK": 0.322, "LAK": 0.293}, {"member": "Te", "r²SCAN": 0.437, "TASK": 0.47, "LAK": 0.42}, {"member": "Bi", "r²SCAN": 0.301, "TASK": 0.321, "LAK": 0.293}], "agreement": {"margin": 0.03, "all methods": {"on_each_member's_sign": {"agree": 5, "disagree": 0}, "on_each_pair's_order": {"agree": 4, "disagree": 0, "too_close_to_tell": 6}}, "TASK against r²SCAN": {"on_each_member's_sign": {"agree": 5, "disagree": 0}, "on_each_pair's_order": {"agree": 4, "disagree": 0, "too_close_to_tell": 6}, "mean_difference": 0.0226, "mean_absolute_difference_as_percent_of_the_mean_size": 6.9, "mean_absolute_difference_in_changes_between_members_as_percent_of_their_mean_size": 9.4}, "LAK against r²SCAN": {"on_each_member's_sign": {"agree": 5, "disagree": 0}, "on_each_pair's_order": {"agree": 4, "disagree": 0, "too_close_to_tell": 6}, "mean_difference": -0.0104, "mean_absolute_difference_as_percent_of_the_mean_size": 3.2, "mean_absolute_difference_in_changes_between_members_as_percent_of_their_mean_size": 6.5}}}, {"quantity": "the electrons' optical mass, in free electron masses", "methods_and_checks": ["Plane-wave PAW calculations in VASP 6.6.1 (our patched build) of ordered supercells with the undoped lattice, on r²SCAN's structures (with rVV10 in a layered host), with no spin–orbit coupling. Our own script unfolds their bands onto the host's. The masses missed our check against measured plasma energies: for 10 pairs of host and dopant, HSE06's median error was 32%, and the meta-GGAs' 19 to 34%. In HSE06, Mo in In₂O₃ got no mass, and counts as a miss. P in Ge was within 1%, Sn in In₂O₃ about 10% too light, C in GaAs 45% too heavy, and Nb in SrTiO₃ 65% too light. Two labs' masses for Al in ZnO themselves differ by a factor of 1.8. Between two shapes of cell, for 120 donors and acceptors in r²SCAN, the dopant's effect on the Fermi level differed by a median of 0.006 eV (2% of its depth), and for one in ten by over 0.04 eV (9%). Its effect on the mass differed by under 4% of the mass for nine in ten."], "members": [{"member": "P", "r²SCAN": 0.327, "TASK": 0.309, "LAK": 0.337}, {"member": "As", "r²SCAN": 0.327, "TASK": 0.308, "LAK": 0.336}, {"member": "Sb", "r²SCAN": 0.327, "TASK": 0.308, "LAK": 0.336}, {"member": "Te", "r²SCAN": 0.36, "TASK": 0.337, "LAK": 0.371}, {"member": "Bi", "r²SCAN": 0.328, "TASK": 0.31, "LAK": 0.338}], "agreement": {"margin": 0.03, "all methods": {"on_each_member's_sign": {"agree": 5, "disagree": 0}, "on_each_pair's_order": {"agree": 0, "disagree": 0, "too_close_to_tell": 10}}, "TASK against r²SCAN": {"on_each_member's_sign": {"agree": 5, "disagree": 0}, "on_each_pair's_order": {"agree": 0, "disagree": 0, "too_close_to_tell": 10}, "mean_difference": -0.0194, "mean_absolute_difference_as_percent_of_the_mean_size": 5.8, "mean_absolute_difference_in_changes_between_members_as_percent_of_their_mean_size": null}, "LAK against r²SCAN": {"on_each_member's_sign": {"agree": 5, "disagree": 0}, "on_each_pair's_order": {"agree": 4, "disagree": 0, "too_close_to_tell": 6}, "mean_difference": 0.0098, "mean_absolute_difference_as_percent_of_the_mean_size": 2.9, "mean_absolute_difference_in_changes_between_members_as_percent_of_their_mean_size": null}}}, {"quantity": "the electrons' optical mass over that of the undoped host's rigid bands with as many, less one, in %", "methods_and_checks": ["Plane-wave PAW calculations in VASP 6.6.1 (our patched build) of ordered supercells with the undoped lattice, on r²SCAN's structures (with rVV10 in a layered host), with no spin–orbit coupling. Our own script unfolds their bands onto the host's. Between two shapes of cell, for 120 donors and acceptors in r²SCAN, the dopant's effect on the Fermi level differed by a median of 0.006 eV (2% of its depth), and for one in ten by over 0.04 eV (9%). Its effect on the mass differed by under 4% of the mass for nine in ten."], "members": [{"member": "P", "r²SCAN": 0.0, "TASK": 0.0, "LAK": 0.0}, {"member": "As", "r²SCAN": 0.0, "TASK": 0.0, "LAK": 0.0}, {"member": "Sb", "r²SCAN": 0.0, "TASK": 0.0, "LAK": 0.0}, {"member": "Te", "r²SCAN": 3.0, "TASK": 3.0, "LAK": 4.0}, {"member": "Bi", "r²SCAN": 1.0, "TASK": 1.0, "LAK": 1.0}], "agreement": {"margin": 8.0, "all methods": {"on_each_member's_sign": {"agree": 0, "disagree": 0, "too_close_to_tell": 5}, "on_each_pair's_order": {"agree": 0, "disagree": 0, "too_close_to_tell": 10}}, "TASK against r²SCAN": {"on_each_member's_sign": {"agree": 0, "disagree": 0, "too_close_to_tell": 5}, "on_each_pair's_order": {"agree": 0, "disagree": 0, "too_close_to_tell": 10}, "mean_difference": 0.0, "mean_absolute_difference_as_percent_of_the_mean_size": null, "mean_absolute_difference_in_changes_between_members_as_percent_of_their_mean_size": null}, "LAK against r²SCAN": {"on_each_member's_sign": {"agree": 0, "disagree": 0, "too_close_to_tell": 5}, "on_each_pair's_order": {"agree": 0, "disagree": 0, "too_close_to_tell": 10}, "mean_difference": 0.2, "mean_absolute_difference_as_percent_of_the_mean_size": null, "mean_absolute_difference_in_changes_between_members_as_percent_of_their_mean_size": null}}}]}